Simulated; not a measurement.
{"material": "amorphous Si₀.₉Ta₀.₁O₁.₇₆N₀.₂ on 4H-SiC", "family": "amorphous insulators on GaN and silicon carbide", "design": {"channel": "4H-SiC", "host": "Si", "guest": "Ta", "share": 0.1, "nitrogen": 0.1}, "what": "one periodic stack of amorphous Si₀.₉Ta₀.₁O₁.₇₆N₀.₂ and 4H-SiC(0001), with two interfaces", "formula": "Ta4C120H24N8O76Si153", "method": "Quenched from the melt with the learned potential PET-MAD, and partly relaxed in r²SCAN with the channel's inner planes held. The barriers use this stack's line-up, HSE06 edges for the channel, and dielectric-dependent PBE0 edges for the vibrating glass. The channel is two mirrored halves, whose backs are capped with hydrogen and face each other across a gap.", "check_against_measurements": {"summary": "Barriers for holes were compared with 18 photoemission values from three groups, mostly of simple oxides on GaN. A change of insulator within one group's values was 0.63 eV off, against 1.03 eV for predicting no change, but among the metal oxides alone it was hardly better than predicting no change. Barriers for electrons failed the same check (1.6 eV off, no better than no change), and oxynitrides, the interface's own dipole and the other properties are unchecked.", "properties": {"barrier for holes": {"bar": "missed, with an error in a change of 0.63 eV, where 0.5 was allowed and predicting no change gives 1.03", "least_change_taken_as_resolved": "0.65 eV"}}, "failed": {"barrier for electrons": "an error in a change of 1.63 eV, against a bar of 0.50 and 1.60 for predicting no change"}}, "known_limit": "Against 12 measured cases on GaN and SiC, ten of this method's conduction edges were within about 0.8 eV, as often high as low. MgO's was about 3 eV too low, and that of an oxide of Al and Ti 1.5 eV too high. So a change in the barrier for electrons between insulators was no better than predicting none.", "caveats": ["By our own rule, a cell is partly crystallised if its cations' strongest Bragg peak is over half a perfect crystal's. Glassy ones have 0.15 to 0.4 of it, and some lie between.", "The hybrid's gaps of these glasses can miss those of real films by about 2 eV either way. Silica's is 9.9 eV against a measured 8.9 (Afanas'ev and Stesmans, 2000), and MgO's barriers on GaN are 2.3 eV for holes and 0.1 for electrons, against a measured 1.2 and 2.8 (Supardan and colleagues, 2019)."], "against_photoemission": "This very pair wasn't compared. In the check's SiO₂ on 4H-SiC, the insulator's conduction edge over the channel's valence edge is 0.13 eV above one group's measured value, and the barrier for holes is 0.88 eV above one group's measured value. Nitrogen moves the valence edge, and this design may miss by another amount.", "quench_ps": 13.8, "partly_crystallised": false, "strongest_bragg_peak_of_the_cations": 0.227, "barriers_ev": {"electrons": 1.592, "holes": 3.292}, "r2scan_gap_at_one_k_point_ev": 0.706, "largest_force_left_ev_angstrom": 0.087, "structure_from_learned_potential": {"lattice_angstrom": [[9.228, 5.328, 0.0], [-9.228, 5.328, 0.0], [0.0, 0.0, 46.127]], "sites_fractional": [["Si", 0.9995, 0.5021, 0.5938], ["Si", 0.1691, 0.8403, 0.5908], ["Si", 0.9978, 0.9953, 0.5935], ["Si", 0.1731, 0.3398, 0.5959], ["Si", 0.333, 0.6687, 0.5938], ["Si", 0.3312, 0.1658, 0.5938], ["Si", 0.5056, 0.5035, 0.594], ["Si", 0.6677, 0.8391, 0.5951], ["Si", 0.5026, 0.0042, 0.5924], ["Si", 0.6651, 0.3395, 0.5951], ["Si", 0.8435, 0.676, 0.5943], ["Si", 0.8329, 0.1679, 0.5947], ["C", 0.167, 0.668, 0.5804], ["C", 0.3381, 0.0048, 0.5791], ["C", 0.1654, 0.1697, 0.5817], ["C", 0.3372, 0.5034, 0.581], ["C", 0.4996, 0.8341, 0.5804], ["C", 0.4989, 0.3347, 0.5804], ["C", 0.6716, 0.6728, 0.582], ["C", 0.8332, 0.0026, 0.5806], ["C", 0.6698, 0.174, 0.5807], ["C", 0.8335, 0.503, 0.5811], ["C", 0.002, 0.8357, 0.5776], ["C", 0.0028, 0.335, 0.5823], ["Si", 0.1665, 0.6665, 0.5393], ["Si", 0.3344, 0.0012, 0.5388], ["Si", 0.1662, 0.1675, 0.5401], ["Si", 0.334, 0.5002, 0.5397], ["Si", 0.4998, 0.833, 0.5395], ["Si", 0.4998, 0.3333, 0.5396], ["Si", 0.6679, 0.6683, 0.5401], ["Si", 0.8331, 0.0002, 0.5397], ["Si", 0.6674, 0.1685, 0.5397], ["Si", 0.8332, 0.5004, 0.5398], ["Si", 0.9997, 0.8334, 0.5383], ["Si", 0.0004, 0.3329, 0.5401], ["C", 0.1667, 0.5, 0.526], ["C", 0.3333, 0.8333, 0.526], ["C", 0.1667, 1.0, 0.526], ["C", 0.3333, 0.3333, 0.526], ["C", 0.5, 0.6667, 0.526], ["C", 0.5, 0.1667, 0.526], ["C", 0.6667, 0.5, 0.526], ["C", 0.8333, 0.8333, 0.526], ["C", 0.6667, 1.0, 0.526], ["C", 0.8333, 0.3333, 0.526], ["C", 0.0, 0.6667, 0.526], ["C", 0.0, 0.1667, 0.526], ["Si", 0.1667, 0.5, 0.4849], ["Si", 0.3333, 0.8333, 0.4849], ["Si", 0.1667, 1.0, 0.4849], ["Si", 0.3333, 0.3333, 0.4849], ["Si", 0.5, 0.6667, 0.4849], ["Si", 0.5, 0.1667, 0.4849], ["Si", 0.6667, 0.5, 0.4849], ["Si", 0.8333, 0.8333, 0.4849], ["Si", 0.6667, 1.0, 0.4849], ["Si", 0.8333, 0.3333, 0.4849], ["Si", 0.0, 0.6667, 0.4849], ["Si", 0.0, 0.1667, 0.4849], ["C", 0.1667, 0.6667, 0.4713], ["C", 0.3333, 0.0, 0.4713], ["C", 0.1667, 0.1667, 0.4713], ["C", 0.3333, 0.5, 0.4713], ["C", 0.5, 0.8333, 0.4713], ["C", 0.5, 0.3333, 0.4713], ["C", 0.6667, 0.6667, 0.4713], ["C", 0.8333, 0.0, 0.4713], ["C", 0.6667, 0.1667, 0.4713], ["C", 0.8333, 0.5, 0.4713], ["C", 0.0, 0.8333, 0.4713], ["C", 0.0, 0.3333, 0.4713], ["Si", 0.1667, 0.6667, 0.4303], ["Si", 0.3333, 0.0, 0.4303], ["Si", 0.1667, 0.1667, 0.4303], ["Si", 0.3333, 0.5, 0.4303], ["Si", 0.5, 0.8333, 0.4303], ["Si", 0.5, 0.3333, 0.4303], ["Si", 0.6667, 0.6667, 0.4303], ["Si", 0.8333, 0.0, 0.4303], ["Si", 0.6667, 0.1667, 0.4303], ["Si", 0.8333, 0.5, 0.4303], ["Si", 0.0, 0.8333, 0.4303], ["Si", 0.0, 0.3333, 0.4303], ["C", 1.0, 0.5, 0.4168], ["C", 0.1667, 0.8333, 0.4168], ["C", 0.0, 0.0, 0.4168], ["C", 0.1667, 0.3333, 0.4168], ["C", 0.3333, 0.6667, 0.4168], ["C", 0.3333, 0.1667, 0.4168], ["C", 0.5, 0.5, 0.4168], ["C", 0.6667, 0.8333, 0.4168], ["C", 0.5, 1.0, 0.4168], ["C", 0.6667, 0.3333, 0.4168], ["C", 0.8333, 0.6667, 0.4168], ["C", 0.8333, 0.1667, 0.4168], ["Si", 1.0, 0.5, 0.3758], ["Si", 0.1667, 0.8333, 0.3758], ["Si", 0.0, 0.0, 0.3758], ["Si", 0.1667, 0.3333, 0.3758], ["Si", 0.3333, 0.6667, 0.3758], ["Si", 0.3333, 0.1667, 0.3758], ["Si", 0.5, 0.5, 0.3758], ["Si", 0.6667, 0.8333, 0.3758], ["Si", 0.5, 1.0, 0.3758], ["Si", 0.6667, 0.3333, 0.3758], ["Si", 0.8333, 0.6667, 0.3758], ["Si", 0.8333, 0.1667, 0.3758], ["C", 0.1667, 0.6667, 0.3621], ["C", 0.3333, 0.0, 0.3621], ["C", 0.1667, 0.1667, 0.3621], ["C", 0.3333, 0.5, 0.3621], ["C", 0.5, 0.8333, 0.3621], ["C", 0.5, 0.3333, 0.3621], ["C", 0.6667, 0.6667, 0.3621], ["C", 0.8333, 0.0, 0.3621], ["C", 0.6667, 0.1667, 0.3621], ["C", 0.8333, 0.5, 0.3621], ["C", 0.0, 0.8333, 0.3621], ["C", 0.0, 0.3333, 0.3621], ["H", 0.1667, 0.6667, 0.3389], ["H", 0.3333, 0.0, 0.3389], ["H", 0.1667, 0.1667, 0.3389], ["H", 0.3333, 0.5, 0.3389], ["H", 0.5, 0.8333, 0.3389], ["H", 0.5, 0.3333, 0.3389], ["H", 0.6667, 0.6667, 0.3389], ["H", 0.8333, 0.0, 0.3389], ["H", 0.6667, 0.1667, 0.3389], ["H", 0.8333, 0.5, 0.3389], ["H", 0.0, 0.8333, 0.3389], ["H", 0.0, 0.3333, 0.3389], ["Si", 0.9978, 0.5054, 0.9979], ["Si", 0.167, 0.8358, 0.0009], ["Si", 0.0017, 0.0071, 0.999], ["Si", 0.1675, 0.3374, 0.0005], ["Si", 0.336, 0.6697, 0.9985], ["Si", 0.3271, 0.1692, 0.0], ["Si", 0.5052, 0.504, 0.0], ["Si", 0.6634, 0.8343, 0.9986], ["Si", 0.4995, 0.0026, 0.9989], ["Si", 0.6602, 0.3333, 0.0021], ["Si", 0.836, 0.6744, 0.0009], ["Si", 0.8343, 0.1783, 0.9982], ["C", 0.167, 0.6677, 0.0129], ["C", 0.3335, 0.0043, 0.0128], ["C", 0.1643, 0.1698, 0.0148], ["C", 0.3368, 0.5033, 0.0128], ["C", 0.4994, 0.8368, 0.0133], ["C", 0.4953, 0.3341, 0.0141], ["C", 0.6682, 0.6709, 0.0137], ["C", 0.8323, 0.0055, 0.011], ["C", 0.6655, 0.1689, 0.0136], ["C", 0.8306, 0.5023, 0.0136], ["C", 0.0016, 0.8405, 0.0141], ["C", 0.0014, 0.3406, 0.0128], ["Si", 0.1667, 0.6662, 0.0541], ["Si", 0.3334, 0.0007, 0.0543], ["Si", 0.166, 0.1668, 0.0549], ["Si", 0.3341, 0.5007, 0.0542], ["Si", 0.4998, 0.834, 0.0541], ["Si", 0.4988, 0.3334, 0.0549], ["Si", 0.6668, 0.6674, 0.0546], ["Si", 0.8331, 0.0012, 0.0535], ["Si", 0.6666, 0.1665, 0.0545], ["Si", 0.8333, 0.5004, 0.0545], ["Si", 0.0003, 0.835, 0.0547], ["Si", 0.0002, 0.3349, 0.0541], ["C", 0.1667, 0.5, 0.0681], ["C", 0.3333, 0.8333, 0.0681], ["C", 0.1667, 1.0, 0.0681], ["C", 0.3333, 0.3333, 0.0681], ["C", 0.5, 0.6667, 0.0681], ["C", 0.5, 0.1667, 0.0681], ["C", 0.6667, 0.5, 0.0681], ["C", 0.8333, 0.8333, 0.0681], ["C", 0.6667, 1.0, 0.0681], ["C", 0.8333, 0.3333, 0.0681], ["C", 0.0, 0.6667, 0.0681], ["C", 0.0, 0.1667, 0.0681], ["Si", 0.1667, 0.5, 0.1092], ["Si", 0.3333, 0.8333, 0.1092], ["Si", 0.1667, 1.0, 0.1092], ["Si", 0.3333, 0.3333, 0.1092], ["Si", 0.5, 0.6667, 0.1092], ["Si", 0.5, 0.1667, 0.1092], ["Si", 0.6667, 0.5, 0.1092], ["Si", 0.8333, 0.8333, 0.1092], ["Si", 0.6667, 1.0, 0.1092], ["Si", 0.8333, 0.3333, 0.1092], ["Si", 0.0, 0.6667, 0.1092], ["Si", 0.0, 0.1667, 0.1092], ["C", 0.1667, 0.6667, 0.1228], ["C", 0.3333, 0.0, 0.1228], ["C", 0.1667, 0.1667, 0.1228], ["C", 0.3333, 0.5, 0.1228], ["C", 0.5, 0.8333, 0.1228], ["C", 0.5, 0.3333, 0.1228], ["C", 0.6667, 0.6667, 0.1228], ["C", 0.8333, 0.0, 0.1228], ["C", 0.6667, 0.1667, 0.1228], ["C", 0.8333, 0.5, 0.1228], ["C", 0.0, 0.8333, 0.1228], ["C", 0.0, 0.3333, 0.1228], ["Si", 0.1667, 0.6667, 0.1638], ["Si", 0.3333, 0.0, 0.1638], ["Si", 0.1667, 0.1667, 0.1638], ["Si", 0.3333, 0.5, 0.1638], ["Si", 0.5, 0.8333, 0.1638], ["Si", 0.5, 0.3333, 0.1638], ["Si", 0.6667, 0.6667, 0.1638], ["Si", 0.8333, 0.0, 0.1638], ["Si", 0.6667, 0.1667, 0.1638], ["Si", 0.8333, 0.5, 0.1638], ["Si", 0.0, 0.8333, 0.1638], ["Si", 0.0, 0.3333, 0.1638], ["C", 1.0, 0.5, 0.1773], ["C", 0.1667, 0.8333, 0.1773], ["C", 0.0, 0.0, 0.1773], ["C", 0.1667, 0.3333, 0.1773], ["C", 0.3333, 0.6667, 0.1773], ["C", 0.3333, 0.1667, 0.1773], ["C", 0.5, 0.5, 0.1773], ["C", 0.6667, 0.8333, 0.1773], ["C", 0.5, 1.0, 0.1773], ["C", 0.6667, 0.3333, 0.1773], ["C", 0.8333, 0.6667, 0.1773], ["C", 0.8333, 0.1667, 0.1773], ["Si", 1.0, 0.5, 0.2183], ["Si", 0.1667, 0.8333, 0.2183], ["Si", 0.0, 0.0, 0.2183], ["Si", 0.1667, 0.3333, 0.2183], ["Si", 0.3333, 0.6667, 0.2183], ["Si", 0.3333, 0.1667, 0.2183], ["Si", 0.5, 0.5, 0.2183], ["Si", 0.6667, 0.8333, 0.2183], ["Si", 0.5, 1.0, 0.2183], ["Si", 0.6667, 0.3333, 0.2183], ["Si", 0.8333, 0.6667, 0.2183], ["Si", 0.8333, 0.1667, 0.2183], ["C", 0.1667, 0.6667, 0.232], ["C", 0.3333, 0.0, 0.232], ["C", 0.1667, 0.1667, 0.232], ["C", 0.3333, 0.5, 0.232], ["C", 0.5, 0.8333, 0.232], ["C", 0.5, 0.3333, 0.232], ["C", 0.6667, 0.6667, 0.232], ["C", 0.8333, 0.0, 0.232], ["C", 0.6667, 0.1667, 0.232], ["C", 0.8333, 0.5, 0.232], ["C", 0.0, 0.8333, 0.232], ["C", 0.0, 0.3333, 0.232], ["H", 0.1667, 0.6667, 0.2552], ["H", 0.3333, 0.0, 0.2552], ["H", 0.1667, 0.1667, 0.2552], ["H", 0.3333, 0.5, 0.2552], ["H", 0.5, 0.8333, 0.2552], ["H", 0.5, 0.3333, 0.2552], ["H", 0.6667, 0.6667, 0.2552], ["H", 0.8333, 0.0, 0.2552], ["H", 0.6667, 0.1667, 0.2552], ["H", 0.8333, 0.5, 0.2552], ["H", 0.0, 0.8333, 0.2552], ["H", 0.0, 0.3333, 0.2552], ["O", 0.9347, 0.9513, 0.8971], ["O", 0.3776, 0.9865, 0.6724], ["O", 0.2986, 0.1363, 0.7113], ["Si", 0.2651, 0.0412, 0.7996], ["Si", 0.2308, 0.2691, 0.839], ["Si", 0.4566, 0.2721, 0.8461], ["O", 0.907, 0.7, 0.7104], ["O", 0.4116, 0.785, 0.699], ["Si", 0.429, 0.647, 0.7059], ["O", 0.9976, 0.4928, 0.6294], ["N", 0.3955, 0.6251, 0.8587], ["O", 0.6959, 0.8343, 0.8585], ["Si", 0.4772, 0.9567, 0.6945], ["Si", 0.0363, 0.7227, 0.7329], ["N", 0.1731, 0.2116, 0.9129], ["O", 0.3527, 0.6666, 0.9638], ["O", 0.5222, 0.0072, 0.6275], ["Si", 0.7937, 0.5086, 0.7655], ["O", 0.659, 0.5236, 0.7778], ["O", 0.307, 0.1763, 0.9644], ["O", 0.5809, 0.64, 0.8176], ["O", 0.6547, 0.161, 0.8043], ["O", 0.2883, 0.5339, 0.725], ["N", 0.5154, 0.8637, 0.9156], ["Si", 0.274, 0.5193, 0.6517], ["O", 0.7474, 0.4497, 0.7322], ["O", 0.334, 0.8617, 0.8624], ["Si", 0.1665, 0.1821, 0.9502], ["Si", 0.6601, 0.0082, 0.6432], ["Si", 0.0063, 0.5507, 0.6616], ["O", 0.6552, 0.3585, 0.6308], ["O", 0.9846, 0.9583, 0.6274], ["O", 0.8359, 0.839, 0.7717], ["Ta", 0.5011, 0.7059, 0.9336], ["O", 0.1674, 0.3219, 0.9651], ["O", 0.6571, 0.1699, 0.9208], ["Si", 0.347, 0.3644, 0.9021], ["Si", 0.0273, 0.8366, 0.6447], ["Si", 0.7164, 0.1186, 0.7769], ["N", 0.3154, 0.1913, 0.8201], ["O", 0.738, 0.4786, 0.9259], ["O", 0.0253, 0.034, 0.963], ["Si", 0.9407, 0.3427, 0.873], ["O", 0.8444, 0.6854, 0.8162], ["Si", 0.2407, 0.5369, 0.8419], ["O", 0.4648, 0.3335, 0.9187], ["O", 0.5114, 0.8497, 0.8223], ["O", 0.4473, 0.3074, 0.6714], ["O", 0.8608, 0.6923, 0.9656], ["O", 0.4599, 0.1409, 0.8631], ["N", 0.6246, 0.3926, 0.83], ["O", 0.1974, 0.3709, 0.6326], ["O", 0.8915, 0.1604, 0.7751], ["Ta", 0.7187, 0.8653, 0.7469], ["O", 0.8346, 0.3224, 0.8454], ["O", 0.215, 0.3932, 0.8219], ["O", 0.6842, 0.5342, 0.6776], ["Si", 0.5407, 0.7341, 0.8412], ["O", 0.6614, 0.8638, 0.6308], ["O", 0.1374, 0.5088, 0.6762], ["O", 0.8722, 0.7334, 0.8737], ["O", 0.4612, 0.0224, 0.7251], ["O", 0.401, 0.5583, 0.6755], ["Ta", 0.8122, 0.3479, 0.9365], ["O", 0.1027, 0.4543, 0.8637], ["Si", 0.1275, 0.4885, 0.7142], ["Ta", 0.2971, 0.1046, 0.6696], ["Si", 0.5177, 0.0108, 0.9287], ["Si", 0.8869, 0.1908, 0.7399], ["O", 0.319, 0.1522, 0.6286], ["O", 0.6349, 0.3234, 0.966], ["O", 0.4978, 0.0078, 0.964], ["O", 0.3242, 0.9344, 0.809], ["O", 0.3206, 0.6546, 0.6301], ["O", 0.3314, 0.0959, 0.7671], ["Si", 0.0159, 0.8395, 0.8923], ["Si", 0.7953, 0.5317, 0.7009], ["O", 0.824, 0.4148, 0.7897], ["O", 0.0809, 0.6001, 0.725], ["O", 0.6337, 0.0135, 0.6781], ["O", 0.5177, 0.5031, 0.6296], ["O", 0.7359, 0.1945, 0.7442], ["Si", 0.9419, 0.7893, 0.79], ["O", 0.0539, 0.7143, 0.666], ["O", 0.3774, 0.0106, 0.9136], ["O", 0.0842, 0.1469, 0.8548], ["O", 0.9116, 0.4107, 0.9013], ["O", 0.6485, 0.8136, 0.964], ["O", 0.8753, 0.6924, 0.6294], ["O", 0.0993, 0.9645, 0.6709], ["O", 0.1672, 0.9537, 0.8779], ["Si", 0.3192, 0.0374, 0.7348], ["O", 0.3695, 0.5149, 0.9145], ["O", 0.0866, 0.938, 0.7972], ["O", 0.1678, 0.8603, 0.6251], ["O", 0.5315, 0.5045, 0.964], ["O", 0.6656, 0.7073, 0.911], ["Si", 0.3485, 0.8222, 0.8292], ["O", 0.8084, 0.1477, 0.6305], ["Si", 0.5773, 0.4251, 0.6522], ["Si", 0.0321, 0.1322, 0.8885], ["Si", 0.6703, 0.5594, 0.8129], ["O", 0.8424, 0.0307, 0.7248], ["O", 0.2223, 0.6557, 0.8213], ["Si", 0.5864, 0.4171, 0.9429], ["O", 0.1774, 0.8766, 0.7322], ["O", 0.8367, 0.2177, 0.9638], ["O", 0.15, 0.8194, 0.9658], ["O", 0.8725, 0.4531, 0.6832], ["O", 0.6267, 0.9416, 0.7686], ["O", 0.5821, 0.7067, 0.7235], ["O", 0.0254, 0.7471, 0.9182], ["Si", 0.7371, 0.3257, 0.8194], ["Si", 0.7657, 0.7945, 0.885], ["N", 0.3664, 0.3403, 0.8654], ["Si", 0.0013, 0.6889, 0.9514], ["Si", 0.3391, 0.9935, 0.88], ["O", 0.0167, 0.3222, 0.7227], ["N", 0.9529, 0.6758, 0.7654], ["O", 0.9173, 0.1886, 0.8856], ["N", 0.9766, 0.5199, 0.9605]]}, "structure_after_r2scan": {"lattice_angstrom": [[9.228, 5.328, 0.0], [-9.228, 5.328, 0.0], [0.0, 0.0, 46.127]], "sites_fractional": [["Si", 0.9985, 0.4989, 0.5937], ["Si", 0.1682, 0.8365, 0.5912], ["Si", 0.9972, 0.9926, 0.5939], ["Si", 0.1717, 0.3362, 0.5955], ["Si", 0.3322, 0.6655, 0.5939], ["Si", 0.3301, 0.1622, 0.5941], ["Si", 0.5047, 0.4994, 0.5944], ["Si", 0.6669, 0.8362, 0.5951], ["Si", 0.5016, 0.0013, 0.5926], ["Si", 0.664, 0.3354, 0.5951], ["Si", 0.8415, 0.6725, 0.5945], ["Si", 0.832, 0.1649, 0.5948], ["C", 0.1663, 0.6653, 0.5806], ["C", 0.3368, 0.0013, 0.5794], ["C", 0.1646, 0.1665, 0.5818], ["C", 0.3371, 0.5007, 0.5811], ["C", 0.4987, 0.8315, 0.5806], ["C", 0.4979, 0.3313, 0.5806], ["C", 0.67, 0.6696, 0.5823], ["C", 0.8332, 0.0002, 0.5808], ["C", 0.6689, 0.171, 0.5807], ["C", 0.8325, 0.5002, 0.5813], ["C", 0.0014, 0.833, 0.5779], ["C", 0.0016, 0.3322, 0.5821], ["Si", 0.1664, 0.6662, 0.5394], ["Si", 0.3343, 0.0006, 0.539], ["Si", 0.166, 0.1668, 0.5401], ["Si", 0.3342, 0.4998, 0.5398], ["Si", 0.4995, 0.8325, 0.5395], ["Si", 0.4994, 0.3326, 0.5397], ["Si", 0.6676, 0.6678, 0.5402], ["Si", 0.8332, 0.9998, 0.5398], ["Si", 0.6672, 0.1681, 0.5397], ["Si", 0.833, 0.5, 0.5399], ["Si", 0.9996, 0.833, 0.5385], ["Si", 0.0001, 0.3323, 0.54], ["C", 0.1667, 0.5, 0.526], ["C", 0.3333, 0.8333, 0.526], ["C", 0.1667, 1.0, 0.526], ["C", 0.3333, 0.3333, 0.526], ["C", 0.5, 0.6667, 0.526], ["C", 0.5, 0.1667, 0.526], ["C", 0.6667, 0.5, 0.526], ["C", 0.8333, 0.8333, 0.526], ["C", 0.6667, 1.0, 0.526], ["C", 0.8333, 0.3333, 0.526], ["C", 0.0, 0.6667, 0.526], ["C", 0.0, 0.1667, 0.526], ["Si", 0.1667, 0.5, 0.4849], ["Si", 0.3333, 0.8333, 0.4849], ["Si", 0.1667, 1.0, 0.4849], ["Si", 0.3333, 0.3333, 0.4849], ["Si", 0.5, 0.6667, 0.4849], ["Si", 0.5, 0.1667, 0.4849], ["Si", 0.6667, 0.5, 0.4849], ["Si", 0.8333, 0.8333, 0.4849], ["Si", 0.6667, 1.0, 0.4849], ["Si", 0.8333, 0.3333, 0.4849], ["Si", 0.0, 0.6667, 0.4849], ["Si", 0.0, 0.1667, 0.4849], ["C", 0.1667, 0.6667, 0.4713], ["C", 0.3333, 0.0, 0.4713], ["C", 0.1667, 0.1667, 0.4713], ["C", 0.3333, 0.5, 0.4713], ["C", 0.5, 0.8333, 0.4713], ["C", 0.5, 0.3333, 0.4713], ["C", 0.6667, 0.6667, 0.4713], ["C", 0.8333, 0.0, 0.4713], ["C", 0.6667, 0.1667, 0.4713], ["C", 0.8333, 0.5, 0.4713], ["C", 0.0, 0.8333, 0.4713], ["C", 0.0, 0.3333, 0.4713], ["Si", 0.1667, 0.6667, 0.4303], ["Si", 0.3333, 0.0, 0.4303], ["Si", 0.1667, 0.1667, 0.4303], ["Si", 0.3333, 0.5, 0.4303], ["Si", 0.5, 0.8333, 0.4303], ["Si", 0.5, 0.3333, 0.4303], ["Si", 0.6667, 0.6667, 0.4303], ["Si", 0.8333, 0.0, 0.4303], ["Si", 0.6667, 0.1667, 0.4303], ["Si", 0.8333, 0.5, 0.4303], ["Si", 0.0, 0.8333, 0.4303], ["Si", 0.0, 0.3333, 0.4303], ["C", 1.0, 0.5, 0.4168], ["C", 0.1667, 0.8333, 0.4168], ["C", 0.0, 0.0, 0.4168], ["C", 0.1667, 0.3333, 0.4168], ["C", 0.3333, 0.6667, 0.4168], ["C", 0.3333, 0.1667, 0.4168], ["C", 0.5, 0.5, 0.4168], ["C", 0.6667, 0.8333, 0.4168], ["C", 0.5, 1.0, 0.4168], ["C", 0.6667, 0.3333, 0.4168], ["C", 0.8333, 0.6667, 0.4168], ["C", 0.8333, 0.1667, 0.4168], ["Si", 1.0, 0.5, 0.3758], ["Si", 0.1667, 0.8333, 0.3758], ["Si", 0.0, 0.0, 0.3758], ["Si", 0.1667, 0.3333, 0.3758], ["Si", 0.3333, 0.6667, 0.3758], ["Si", 0.3333, 0.1667, 0.3758], ["Si", 0.5, 0.5, 0.3758], ["Si", 0.6667, 0.8333, 0.3758], ["Si", 0.5, 1.0, 0.3758], ["Si", 0.6667, 0.3333, 0.3758], ["Si", 0.8333, 0.6667, 0.3758], ["Si", 0.8333, 0.1667, 0.3758], ["C", 0.1667, 0.6667, 0.3621], ["C", 0.3333, 0.0, 0.3621], ["C", 0.1667, 0.1667, 0.3621], ["C", 0.3333, 0.5, 0.3621], ["C", 0.5, 0.8333, 0.3621], ["C", 0.5, 0.3333, 0.3621], ["C", 0.6667, 0.6667, 0.3621], ["C", 0.8333, 0.0, 0.3621], ["C", 0.6667, 0.1667, 0.3621], ["C", 0.8333, 0.5, 0.3621], ["C", 0.0, 0.8333, 0.3621], ["C", 0.0, 0.3333, 0.3621], ["H", 0.1667, 0.6667, 0.3389], ["H", 0.3333, 0.0, 0.3389], ["H", 0.1667, 0.1667, 0.3389], ["H", 0.3333, 0.5, 0.3389], ["H", 0.5, 0.8333, 0.3389], ["H", 0.5, 0.3333, 0.3389], ["H", 0.6667, 0.6667, 0.3389], ["H", 0.8333, 0.0, 0.3389], ["H", 0.6667, 0.1667, 0.3389], ["H", 0.8333, 0.5, 0.3389], ["H", 0.0, 0.8333, 0.3389], ["H", 0.0, 0.3333, 0.3389], ["Si", 0.9966, 0.5003, 0.9982], ["Si", 0.1656, 0.8314, 0.0009], ["Si", 0.0008, 0.0027, 0.9995], ["Si", 0.1665, 0.3329, 0.0006], ["Si", 0.3354, 0.6652, 0.9987], ["Si", 0.3268, 0.1653, 0.0006], ["Si", 0.5052, 0.4995, 0.0002], ["Si", 0.6626, 0.8297, 0.9989], ["Si", 0.4982, 0.9982, 0.9993], ["Si", 0.6603, 0.3295, 0.0024], ["Si", 0.8354, 0.6703, 0.001], ["Si", 0.8332, 0.1732, 0.9987], ["C", 0.1668, 0.6641, 0.0129], ["C", 0.3323, 0.0002, 0.0128], ["C", 0.1638, 0.1664, 0.015], ["C", 0.3361, 0.4991, 0.0128], ["C", 0.4988, 0.8331, 0.0133], ["C", 0.4953, 0.3306, 0.0143], ["C", 0.6678, 0.6671, 0.0138], ["C", 0.8314, 0.0014, 0.0111], ["C", 0.6646, 0.1649, 0.0137], ["C", 0.83, 0.4988, 0.0137], ["C", 0.001, 0.8368, 0.0142], ["C", 0.0009, 0.3363, 0.0129], ["Si", 0.1667, 0.6655, 0.054], ["Si", 0.333, 0.9998, 0.0542], ["Si", 0.1659, 0.1663, 0.055], ["Si", 0.334, 0.4999, 0.0541], ["Si", 0.4996, 0.8332, 0.0541], ["Si", 0.4987, 0.3328, 0.055], ["Si", 0.6668, 0.6667, 0.0546], ["Si", 0.8329, 0.0004, 0.0535], ["Si", 0.6664, 0.1658, 0.0545], ["Si", 0.833, 0.4998, 0.0545], ["Si", 0.0002, 0.8345, 0.0547], ["Si", 0.0002, 0.3343, 0.0541], ["C", 0.1667, 0.5, 0.0681], ["C", 0.3333, 0.8333, 0.0681], ["C", 0.1667, 1.0, 0.0681], ["C", 0.3333, 0.3333, 0.0681], ["C", 0.5, 0.6667, 0.0681], ["C", 0.5, 0.1667, 0.0681], ["C", 0.6667, 0.5, 0.0681], ["C", 0.8333, 0.8333, 0.0681], ["C", 0.6667, 1.0, 0.0681], ["C", 0.8333, 0.3333, 0.0681], ["C", 0.0, 0.6667, 0.0681], ["C", 0.0, 0.1667, 0.0681], ["Si", 0.1667, 0.5, 0.1092], ["Si", 0.3333, 0.8333, 0.1092], ["Si", 0.1667, 1.0, 0.1092], ["Si", 0.3333, 0.3333, 0.1092], ["Si", 0.5, 0.6667, 0.1092], ["Si", 0.5, 0.1667, 0.1092], ["Si", 0.6667, 0.5, 0.1092], ["Si", 0.8333, 0.8333, 0.1092], ["Si", 0.6667, 1.0, 0.1092], ["Si", 0.8333, 0.3333, 0.1092], ["Si", 0.0, 0.6667, 0.1092], ["Si", 0.0, 0.1667, 0.1092], ["C", 0.1667, 0.6667, 0.1228], ["C", 0.3333, 0.0, 0.1228], ["C", 0.1667, 0.1667, 0.1228], ["C", 0.3333, 0.5, 0.1228], ["C", 0.5, 0.8333, 0.1228], ["C", 0.5, 0.3333, 0.1228], ["C", 0.6667, 0.6667, 0.1228], ["C", 0.8333, 0.0, 0.1228], ["C", 0.6667, 0.1667, 0.1228], ["C", 0.8333, 0.5, 0.1228], ["C", 0.0, 0.8333, 0.1228], ["C", 0.0, 0.3333, 0.1228], ["Si", 0.1667, 0.6667, 0.1638], ["Si", 0.3333, 0.0, 0.1638], ["Si", 0.1667, 0.1667, 0.1638], ["Si", 0.3333, 0.5, 0.1638], ["Si", 0.5, 0.8333, 0.1638], ["Si", 0.5, 0.3333, 0.1638], ["Si", 0.6667, 0.6667, 0.1638], ["Si", 0.8333, 0.0, 0.1638], ["Si", 0.6667, 0.1667, 0.1638], ["Si", 0.8333, 0.5, 0.1638], ["Si", 0.0, 0.8333, 0.1638], ["Si", 0.0, 0.3333, 0.1638], ["C", 1.0, 0.5, 0.1773], ["C", 0.1667, 0.8333, 0.1773], ["C", 0.0, 0.0, 0.1773], ["C", 0.1667, 0.3333, 0.1773], ["C", 0.3333, 0.6667, 0.1773], ["C", 0.3333, 0.1667, 0.1773], ["C", 0.5, 0.5, 0.1773], ["C", 0.6667, 0.8333, 0.1773], ["C", 0.5, 1.0, 0.1773], ["C", 0.6667, 0.3333, 0.1773], ["C", 0.8333, 0.6667, 0.1773], ["C", 0.8333, 0.1667, 0.1773], ["Si", 1.0, 0.5, 0.2183], ["Si", 0.1667, 0.8333, 0.2183], ["Si", 0.0, 0.0, 0.2183], ["Si", 0.1667, 0.3333, 0.2183], ["Si", 0.3333, 0.6667, 0.2183], ["Si", 0.3333, 0.1667, 0.2183], ["Si", 0.5, 0.5, 0.2183], ["Si", 0.6667, 0.8333, 0.2183], ["Si", 0.5, 1.0, 0.2183], ["Si", 0.6667, 0.3333, 0.2183], ["Si", 0.8333, 0.6667, 0.2183], ["Si", 0.8333, 0.1667, 0.2183], ["C", 0.1667, 0.6667, 0.232], ["C", 0.3333, 0.0, 0.232], ["C", 0.1667, 0.1667, 0.232], ["C", 0.3333, 0.5, 0.232], ["C", 0.5, 0.8333, 0.232], ["C", 0.5, 0.3333, 0.232], ["C", 0.6667, 0.6667, 0.232], ["C", 0.8333, 0.0, 0.232], ["C", 0.6667, 0.1667, 0.232], ["C", 0.8333, 0.5, 0.232], ["C", 0.0, 0.8333, 0.232], ["C", 0.0, 0.3333, 0.232], ["H", 0.1667, 0.6667, 0.2552], ["H", 0.3333, 0.0, 0.2552], ["H", 0.1667, 0.1667, 0.2552], ["H", 0.3333, 0.5, 0.2552], ["H", 0.5, 0.8333, 0.2552], ["H", 0.5, 0.3333, 0.2552], ["H", 0.6667, 0.6667, 0.2552], ["H", 0.8333, 0.0, 0.2552], ["H", 0.6667, 0.1667, 0.2552], ["H", 0.8333, 0.5, 0.2552], ["H", 0.0, 0.8333, 0.2552], ["H", 0.0, 0.3333, 0.2552], ["O", 0.9348, 0.931, 0.8971], ["O", 0.3711, 0.9682, 0.6729], ["O", 0.2953, 0.1159, 0.7117], ["Si", 0.2621, 0.0118, 0.8002], ["Si", 0.2298, 0.2428, 0.8394], ["Si", 0.454, 0.243, 0.8466], ["O", 0.9004, 0.6785, 0.7119], ["O", 0.4154, 0.7709, 0.6986], ["Si", 0.4289, 0.6303, 0.705], ["O", 0.9965, 0.4861, 0.6292], ["N", 0.3867, 0.5977, 0.8589], ["O", 0.688, 0.806, 0.8587], ["Si", 0.4753, 0.942, 0.6944], ["Si", 0.0324, 0.6986, 0.7335], ["N", 0.172, 0.1966, 0.9132], ["O", 0.3514, 0.6577, 0.9639], ["O", 0.5221, 0.0048, 0.6278], ["Si", 0.7899, 0.48, 0.7654], ["O", 0.6555, 0.4946, 0.7779], ["O", 0.3061, 0.171, 0.965], ["O", 0.5739, 0.6017, 0.8195], ["O", 0.6552, 0.1288, 0.803], ["O", 0.2882, 0.518, 0.7241], ["N", 0.5167, 0.8521, 0.9165], ["Si", 0.272, 0.5108, 0.6509], ["O", 0.7441, 0.4247, 0.7319], ["O", 0.3353, 0.835, 0.8623], ["Si", 0.1648, 0.1739, 0.9508], ["Si", 0.6598, 0.0044, 0.643], ["Si", 0.0034, 0.5403, 0.6614], ["O", 0.6529, 0.3488, 0.631], ["O", 0.9852, 0.9548, 0.6279], ["O", 0.837, 0.8139, 0.772], ["Ta", 0.5003, 0.6936, 0.9342], ["O", 0.1647, 0.314, 0.9652], ["O", 0.651, 0.1577, 0.9212], ["Si", 0.348, 0.3476, 0.9022], ["Si", 0.0234, 0.8287, 0.6448], ["Si", 0.7206, 0.0926, 0.7753], ["N", 0.3106, 0.1601, 0.8212], ["O", 0.7378, 0.4679, 0.9257], ["O", 0.0236, 0.027, 0.9636], ["Si", 0.9333, 0.315, 0.873], ["O", 0.8394, 0.6537, 0.8165], ["Si", 0.234, 0.5079, 0.8416], ["O", 0.4649, 0.3175, 0.9193], ["O", 0.5057, 0.8144, 0.8211], ["O", 0.4446, 0.2925, 0.672], ["O", 0.8597, 0.6846, 0.9657], ["O", 0.4604, 0.1133, 0.8632], ["N", 0.621, 0.3597, 0.8296], ["O", 0.1946, 0.3628, 0.6321], ["O", 0.897, 0.1395, 0.7737], ["Ta", 0.7264, 0.8394, 0.7452], ["O", 0.8272, 0.2871, 0.845], ["O", 0.2133, 0.3654, 0.822], ["O", 0.6799, 0.5175, 0.6781], ["Si", 0.5336, 0.7012, 0.8413], ["O", 0.6605, 0.8598, 0.6309], ["O", 0.1363, 0.4986, 0.6755], ["O", 0.8681, 0.7116, 0.8736], ["O", 0.4573, 0.0021, 0.7255], ["O", 0.3971, 0.5422, 0.6745], ["Ta", 0.8103, 0.3358, 0.9364], ["O", 0.0952, 0.4226, 0.8632], ["Si", 0.1269, 0.47, 0.7133], ["Ta", 0.2936, 0.0893, 0.6697], ["Si", 0.5136, 0.9976, 0.9292], ["Si", 0.8918, 0.1678, 0.7383], ["O", 0.3173, 0.1435, 0.6289], ["O", 0.6352, 0.3161, 0.9663], ["O", 0.4931, 0.9978, 0.9642], ["O", 0.3255, 0.9081, 0.809], ["O", 0.3196, 0.6487, 0.6302], ["O", 0.3252, 0.0702, 0.7675], ["Si", 0.014, 0.8194, 0.8914], ["Si", 0.7908, 0.5118, 0.701], ["O", 0.8189, 0.384, 0.7893], ["O", 0.0758, 0.5763, 0.7249], ["O", 0.633, 0.006, 0.6781], ["O", 0.5159, 0.4935, 0.6301], ["O", 0.7388, 0.1682, 0.7426], ["Si", 0.9386, 0.7586, 0.7907], ["O", 0.0463, 0.7024, 0.6665], ["O", 0.3695, 0.9872, 0.9134], ["O", 0.0819, 0.1251, 0.8556], ["O", 0.9056, 0.3897, 0.9004], ["O", 0.6461, 0.8041, 0.9644], ["O", 0.871, 0.6882, 0.6297], ["O", 0.0945, 0.9518, 0.6718], ["O", 0.1651, 0.9267, 0.8763], ["Si", 0.3141, 0.015, 0.735], ["O", 0.372, 0.4985, 0.9147], ["O", 0.0837, 0.9055, 0.7986], ["O", 0.165, 0.8518, 0.6258], ["O", 0.5333, 0.4971, 0.9641], ["O", 0.6669, 0.6923, 0.9122], ["Si", 0.3455, 0.7921, 0.829], ["O", 0.808, 0.1445, 0.6307], ["Si", 0.5724, 0.4117, 0.6523], ["Si", 0.0309, 0.1126, 0.8892], ["Si", 0.666, 0.5262, 0.8132], ["O", 0.8507, 0.0071, 0.7241], ["O", 0.214, 0.6271, 0.8214], ["Si", 0.5869, 0.4082, 0.9431], ["O", 0.1721, 0.8537, 0.7329], ["O", 0.8354, 0.2092, 0.964], ["O", 0.146, 0.8108, 0.9659], ["O", 0.8706, 0.4378, 0.6827], ["O", 0.6349, 0.9154, 0.7667], ["O", 0.582, 0.6843, 0.7222], ["O", 0.0238, 0.7312, 0.9179], ["Si", 0.7324, 0.2924, 0.8187], ["Si", 0.7624, 0.773, 0.8853], ["N", 0.3658, 0.314, 0.8658], ["Si", 0.9987, 0.6787, 0.9515], ["Si", 0.3366, 0.9656, 0.8796], ["O", 0.0194, 0.3011, 0.721], ["N", 0.9504, 0.6461, 0.7661], ["O", 0.9116, 0.1633, 0.8868], ["N", 0.9731, 0.51, 0.9607]]}, "definitions": "The barrier for holes is the channel's valence edge less the insulator's, and that for electrons is the insulator's conduction edge less the channel's. By our own rule, the glass's valence edge passes over one filled level for every 20 anions, which in oxides usually puts it 0.2 to 0.7 eV under the highest, and with nitrogen can put it further. Its conduction edge passes over up to as many empty levels that are spread over fewer than ten atoms.", "run_times": ["r²SCAN and HSE06 on the channel's crystal (8 atoms): 8 s on 16 vCPUs (Intel Xeon).", "melt, quench and vibrations of the glass with PET-MAD, 6 runs (115 atoms): 2,370 to 4,252 s each on 4 vCPUs (AMD EPYC).", "r²SCAN relaxation of the glass in the DFT code, 6 runs (115 atoms): 132 to 365 s each on 16 vCPUs (AMD EPYC, Intel Xeon).", "levels of the glass in the DFT code, once with HSE06 and twice with dielectric-dependent PBE0, 6 runs (115 atoms): 312 to 806 s each on 16 vCPUs (AMD EPYC, Intel Xeon).", "melt and quench of the insulator on the channel with PET-MAD, 10 runs (289 atoms): 1,207 to 1,641 s each on 16 vCPUs (AMD EPYC, Intel Xeon).", "r²SCAN relaxation of the stack in the DFT code, 10 runs (385 atoms): 187 to 499 s each on 16 vCPUs (AMD EPYC, Intel Xeon)."]}